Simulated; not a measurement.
{"formula": "CsNaPtP2", "space_group": "Cmcm", "property": "orbital make-up of the electronic states", "method": {"name": "r²SCAN+rVV10, with Löwdin's projections of the states", "program": "our DFT code", "known_error": "In our tests on 61 crystals, our DFT code and VASP agreed within 0.05 eV on a centre and 1 point on a share nine times in ten, but another choice of orbitals often changes a share by 10 to 60% of itself, and typically moves a centre by 0.1 eV, or by 0.3 for an early metal's d and 0.7 for a metal's p."}, "notes": ["Our DFT code projects the states on free atoms' orbitals, made orthogonal by Löwdin's method, and our own script averages over energy, so counts and shares are approximate.", "A shell's centre is the mean energy of the middle 80% of its filled states, over all its element's atoms, and its marks are the means around their 10% and 90% points. Its count includes its share of the bonds, so a formally empty shell has one too.", "Energies are from the valence-band top, and states are counted down to −12 eV, or −17 for Cs 5p and P 3p. A shell may have gaps between its marks, so its centre is a mean and needn't be a level. Weight in a distant band can pull a mark far out, and the centre too.", "The shares of the highest filled and the lowest empty state are means over any states that are degenerate with them. Those within 0.3 eV can differ, since a flatter band nearby can outweigh that state.", "The empty d shell of Cs isn't projected on, so the other atoms' shares take in part of that weight.", "These states are calculated without spin–orbit coupling, which would split Cs 5p and Pt 5d."], "caution": "Some of these results are doubtful; see the notes after them.", "structure": {"cell": {"a": 6.648, "b": 12.398, "c": 6.04}, "sites": [["Cs", "4c", 0, 0.4021, 0.25], ["Na", "4c", 0, 0.7911, 0.25], ["Pt", "4a", 0, 0, 0], ["P", "8g", 0.164, 0.1222, 0.25]], "relaxed_in": "r²SCAN+rVV10", "starting_structure": "a calculated one, made by putting other elements into a structure from the Materials Project or the Crystallography Open Database and relaxing it with the learned potential PET-OMat"}, "values": {"filled_shells": {"Cs 5p": {"electrons_per_atom": 5.9, "centre_eV": -9.64, "lower_mark_eV": -10.2, "upper_mark_eV": -8.7}, "Pt 5d": {"electrons_per_atom": 9.0, "centre_eV": -3.3, "lower_mark_eV": -5.7, "upper_mark_eV": -1.4}, "P 3p": {"electrons_per_atom": 3.9, "centre_eV": -3.47, "lower_mark_eV": -7.6, "upper_mark_eV": -1.0}}, "shares_within_0.3_eV_of_the_valence_band_top_percent": {"Pt 5d": 71, "P 3p": 19, "the rest": 10}, "shares_within_0.3_eV_of_the_conduction_band_bottom_percent": {"P 3p": 53, "Pt 5d": 6, "the rest": 42}, "shares_of_the_highest_filled_state_percent": {"Pt 5d": 75, "P 3p": 16, "the rest": 9}, "shares_of_the_lowest_empty_state_percent": {"P 3p": 6, "the rest": 94}}, "ground_state": {"method": "r²SCAN+rVV10", "program": "our DFT code", "energy_above_hull_meV_per_atom": 50, "magnetic_order": "none"}, "notes_on_the_results": {"notes": ["The highest energy at which Cs 5p holds most of the states is −9.25 eV, with no empty range between that and the next filled states.", "The rest of the states lies in shells that aren't named, such as most elements' outer s, or in no orbital, as between the atoms. At the conduction-band bottom it is so large that the named shells are a poor description. Most metals' empty p shells aren't projected on, so their neighbours' counts and shares take in part of that weight.", "The remaining notes are on the crystal's structure and ground state.", "At its size, the gap in r²SCAN+rVV10 is typically 20 to 40% too narrow, by our tests, and can be under half the real one."]}, "run_times": {"this_property": ["Our DFT code, r²SCAN+rVV10 single point with density of states (10 atoms, 5×5×5 k-mesh, 900-point k-mesh for the density of states): 15 s on 16 vCPUs (AMD EPYC)."]}}